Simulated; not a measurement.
{"material": "amorphous Y₆₂Sc₃₈ oxide", "family": "amorphous high-κ oxides", "design": {"base": "Y", "second": "Sc", "second_percent": 38, "third": null, "third_percent": 0, "fourth": null, "fourth_percent": 0, "nitrogen": 0}, "nominal_atomic_percent": {"O": 60.0, "Sc": 15.2, "Y": 24.8}, "method": "One cell of this glass, which learned potentials quenched from the melt and DFT then relaxed. One cell's values scatter about the glass's. Springs kept the hot anions from pairing. So fast a quench leaves more disorder than a real glass has, and the composition may really crystallise or unmix. VASP then calculated the cells in r²SCAN+rVV10 at one k-point, without spin. A cell counts as relaxed if no force is over 0.15 eV/Å. A learned potential proposes how the ions follow a strain or a field, and directions in which it slides are pinned. That can leave one cell's modulus a fifth too high. The moduli are Voigt's averages, an upper bound. Neighbours are counted within 1.32 times the cation's usual distance to its three nearest anions, and their means are over the cations. The mean bond length averages each kind of bond's median. The formation energy is from the elements' crystals and molecules, whose runs had their own cutoff and k-meshes, with no correction. The electrons' responses are plain r²SCAN's. The spectrum is of independent electrons on a finer mesh, with the empty bands raised by HSE06's shift. Tauc's line is fitted where α is 30,000 to 200,000 per cm, and no gap is given where it ends well below the cells' lowest transitions. The index is at 633 nm, from ε∞ in a finite field, with that spectrum's dispersion.", "check_against_measurements": {"summary": "Against measurements on dense films and bulk glasses of oxides and oxynitrides, this method's mean error, and its root-mean-square error in a change, were: density 1% low and 5% (45 cases); Young's modulus 18% low and 21% (29 cases); index 1% high and 3% (34 cases); dielectric constant κ 3% low and 37% (76 cases); Tauc gap 13% low and 23% (31 cases, and 1 with no value). Over amorphous materials of all sorts, they were 1% high and 2% for 50 bond lengths, and 1% high and 13% for 53 coordination numbers. No formation energy or thermal conductivity was compared.", "properties": {"density": {"bar": "met", "least_change_taken_as_resolved": "12%"}, "Young's modulus": {"bar": "missed, with an error in a change of 21% (23% among films), against a bar of 11% and 64% for predicting no change", "least_change_taken_as_resolved": "26%"}, "refractive index": {"bar": "missed, with an error in a change of 4.1% among films, against a bar of 3.5% and 19% for predicting no change", "least_change_taken_as_resolved": "7%"}, "dielectric constant κ": {"bar": "missed, with an error in a change of 37% (45% among films), against a bar of 15% and 90% for predicting no change", "least_change_taken_as_resolved": "57%"}, "Tauc gap": {"bar": "missed, with an error in a change of 23%, against a bar of 9% and 39% for predicting no change", "least_change_taken_as_resolved": "26%"}, "mean bond length": {"bar": "missed, with an error in a change of 2.7% among films, against a bar of 2% and 22% for predicting no change", "least_change_taken_as_resolved": "4%"}, "mean coordination number": {"bar": "missed, with an error in a change of 13% (15% among films), against a bar of 10% and 69% for predicting no change", "least_change_taken_as_resolved": "17%"}}}, "atoms_in_the_cell": {"O": 60, "Sc": 15, "Y": 25}, "density_g_per_cm3": 4.719, "youngs_modulus_gpa": 134.208, "mean_coordination": 6.125, "mean_bond_length_angstrom": 2.227, "formation_energy_ev_per_atom": -3.804, "static_dielectric_constant": 20.162, "refractive_index": 2.032, "tauc_gap_ev": 5.226, "bulk_modulus_gpa": 113.289, "shear_modulus_gpa": 51.517, "electronic_dielectric_constant": 4.003, "hse06_gap_between_levels_at_gamma_ev": 4.887, "failures": [], "structure_from_the_learned_potential": {"cubic_cell_side_angstrom": 11.068, "positions_angstrom": {"O": [[9.84, 10.866, 10.018], [10.66, 6.173, 9.253], [7.843, 2.809, 1.924], [9.465, 9.112, 7.819], [3.907, 8.674, 7.042], [3.776, 7.25, 4.826], [4.09, 2.724, 8.553], [0.333, 2.433, 6.346], [8.92, 0.577, 7.038], [7.051, 0.028, 1.936], [6.689, 2.567, 7.654], [0.494, 5.779, 6.154], [2.251, 6.942, 8.351], [4.358, 9.4, 1.379], [7.978, 6.475, 3.53], [3.238, 5.239, 2.811], [7.53, 7.539, 9.268], [7.032, 10.562, 8.915], [4.778, 0.801, 0.096], [2.354, 10.44, 3.707], [5.621, 7.021, 1.987], [5.789, 9.228, 3.929], [6.878, 8.248, 6.428], [10.199, 8.202, 4.891], [10.788, 10.157, 2.125], [9.715, 8.056, 11.067], [9.151, 6.393, 6.9], [0.824, 9.333, 8.657], [2.465, 2.118, 0.299], [4.964, 8.589, 9.499], [5.339, 3.632, 0.716], [1.041, 4.646, 0.622], [10.625, 1.899, 3.561], [8.205, 4.79, 8.882], [7.17, 2.111, 10.366], [3.216, 4.607, 5.862], [6.951, 5.479, 10.96], [3.635, 6.019, 10.992], [2.349, 10.487, 10.773], [5.824, 2.237, 5.246], [4.781, 1.496, 2.781], [4.367, 10.96, 8.547], [8.449, 0.233, 4.307], [1.566, 1.321, 8.677], [3.255, 1.726, 5.83], [9.273, 5.301, 0.944], [0.051, 5.112, 3.308], [5.95, 4.558, 3.922], [1.375, 7.648, 3.046], [1.462, 7.58, 0.221], [1.22, 4.181, 8.878], [0.143, 10.661, 5.558], [9.757, 2.55, 9.082], [2.163, 2.641, 3.059], [8.789, 3.931, 5.684], [6.072, 5.652, 6.262], [5.377, 5.883, 8.713], [10.419, 2.271, 0.926], [6.978, 9.012, 0.148], [5.459, 10.768, 6.063]], "Sc": [[0.377, 3.332, 2.385], [8.814, 6.348, 10.278], [1.613, 5.938, 9.946], [8.525, 9.299, 9.732], [5.629, 10.258, 10.409], [3.324, 1.147, 9.72], [6.795, 3.879, 5.747], [7.336, 6.496, 7.62], [5.703, 6.951, 10.432], [0.443, 9.337, 3.804], [5.721, 9.465, 7.61], [4.983, 1.451, 7.019], [8.017, 1.348, 8.664], [6.157, 1.853, 1.18], [6.221, 9.009, 1.952]], "Y": [[3.201, 0.314, 1.643], [6.295, 0.413, 4.061], [4.13, 3.275, 4.135], [10.993, 6.523, 1.502], [5.945, 3.865, 9.459], [2.884, 9.047, 9.017], [10.92, 0.053, 7.913], [3.318, 7.352, 1.696], [9.493, 1.884, 5.412], [7.051, 5.05, 2.037], [11.051, 7.546, 7.539], [2.22, 3.151, 7.257], [0.653, 2.574, 10.239], [9.229, 0.719, 2.195], [1.929, 5.896, 4.453], [1.435, 1.2, 4.692], [8.791, 3.381, 11.027], [10.122, 4.453, 7.761], [3.271, 4.075, 1.016], [3.874, 9.42, 5.011], [3.981, 6.381, 7.061], [9.647, 5.984, 4.813], [0.3, 9.58, 11.044], [8.736, 9.547, 5.873], [6.02, 6.908, 4.404]]}}, "structure_relaxed_by_dft": {"cubic_cell_side_angstrom": 11.072, "positions_angstrom": {"O": [[9.842, 10.877, 10.017], [10.662, 6.169, 9.256], [7.842, 2.806, 1.935], [9.472, 9.119, 7.823], [3.912, 8.678, 7.054], [3.773, 7.264, 4.824], [4.086, 2.729, 8.553], [0.326, 2.428, 6.351], [8.922, 0.575, 7.036], [7.047, 0.031, 1.933], [6.689, 2.575, 7.659], [0.506, 5.759, 6.171], [2.254, 6.939, 8.355], [4.354, 9.405, 1.392], [7.981, 6.48, 3.536], [3.249, 5.245, 2.81], [7.53, 7.54, 9.279], [7.041, 10.562, 8.909], [4.772, 0.802, 0.097], [2.351, 10.442, 3.717], [5.629, 7.026, 1.968], [5.807, 9.233, 3.932], [6.879, 8.244, 6.436], [10.215, 8.196, 4.895], [10.796, 10.154, 2.121], [9.72, 8.054, 11.053], [9.159, 6.399, 6.904], [0.825, 9.334, 8.67], [2.465, 2.12, 0.297], [4.976, 8.601, 9.52], [5.338, 3.635, 0.72], [1.038, 4.65, 0.628], [10.628, 1.901, 3.558], [8.193, 4.804, 8.867], [7.166, 2.104, 10.374], [3.226, 4.601, 5.855], [6.957, 5.471, 10.959], [3.641, 6.022, 10.992], [2.352, 10.492, 10.774], [5.828, 2.237, 5.248], [4.771, 1.498, 2.784], [4.376, 10.968, 8.55], [8.452, 0.225, 4.301], [1.561, 1.323, 8.678], [3.254, 1.724, 5.839], [9.286, 5.296, 0.937], [0.052, 5.124, 3.311], [5.96, 4.56, 3.923], [1.383, 7.646, 3.047], [1.463, 7.588, 0.217], [1.221, 4.175, 8.892], [0.131, 10.662, 5.549], [9.747, 2.559, 9.091], [2.153, 2.663, 3.066], [8.791, 3.937, 5.687], [6.076, 5.65, 6.267], [5.379, 5.896, 8.718], [10.416, 2.262, 0.929], [6.989, 9.037, 0.145], [5.478, 10.769, 6.073]], "Sc": [[0.367, 3.343, 2.38], [8.819, 6.344, 10.276], [1.609, 5.929, 9.949], [8.528, 9.299, 9.726], [5.646, 10.277, 10.406], [3.32, 1.151, 9.718], [6.797, 3.88, 5.758], [7.339, 6.493, 7.629], [5.706, 6.95, 10.448], [0.454, 9.341, 3.801], [5.731, 9.463, 7.618], [4.979, 1.452, 7.024], [8.016, 1.349, 8.664], [6.151, 1.855, 1.183], [6.222, 9.015, 1.948]], "Y": [[3.193, 0.31, 1.637], [6.295, 0.414, 4.059], [4.134, 3.278, 4.137], [10.996, 6.535, 1.497], [5.947, 3.872, 9.464], [2.891, 9.034, 9.04], [10.927, 0.048, 7.905], [3.32, 7.357, 1.707], [9.49, 1.885, 5.406], [7.047, 5.055, 2.042], [11.056, 7.543, 7.545], [2.216, 3.158, 7.264], [0.644, 2.562, 10.243], [9.233, 0.714, 2.187], [1.927, 5.892, 4.453], [1.435, 1.205, 4.689], [8.786, 3.377, 11.04], [10.124, 4.45, 7.755], [3.271, 4.079, 1.013], [3.887, 9.431, 5.02], [3.979, 6.38, 7.061], [9.652, 5.981, 4.818], [0.301, 9.587, 11.035], [8.75, 9.556, 5.867], [6.026, 6.909, 4.409]]}}, "run_times": ["melt and quench on the learned potential PET-MAD-S 1.6 (with VASP's single points, to correct its pressure), 6 runs (100 atoms): 7,467 to 12,871 s each on 4 vCPUs (AMD EPYC, Intel Xeon).", "r²SCAN+rVV10 relaxation in VASP, 6 runs (100 atoms): 465 to 2,343 s each on 16 vCPUs (AMD EPYC, Intel Xeon).", "r²SCAN response to a field in VASP, 4 runs (100 atoms): 1,299 to 4,365 s each on 16 vCPUs (AMD EPYC, Intel Xeon).", "r²SCAN+rVV10 force constants in VASP, 4 runs (100 atoms): 699 to 1,266 s each on 16 vCPUs (AMD EPYC).", "r²SCAN+rVV10 elastic constants in VASP, 6 runs (100 atoms): 940 to 3,352 s each on 16 vCPUs (AMD EPYC).", "HSE06 levels in VASP, 4 runs (100 atoms): 305 to 575 s each on 16 vCPUs (Intel Xeon).", "r²SCAN optical spectrum in VASP, 4 runs (100 atoms): 735 to 1,351 s each on 16 vCPUs (AMD EPYC, Intel Xeon)."]}